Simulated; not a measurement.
{"formula": "LuScIn", "space_group": "P6_3/mmc", "property": "relaxed structure and formation energy", "method": {"name": "r²SCAN", "program": "dft", "known_error": "On alloys and other crystals with few anions or none in our tests, it missed measured formation enthalpies by 0.05 eV per atom and volumes by 1.5% on average. Its competing phases and elements may have used any of our builds. Put on one zero, their energies agreed within 0.13 meV per atom in nine of ten, but about one magnetic run in fifty ended in another state."}, "notes": ["A learned potential took the relaxation's first steps, and DFT finished it. No distortion of lower symmetry was looked for, except any that an order of spins or orbitals brings, so the crystal may be unstable against one.", "The hull is built from a list of measured and predicted phases of these elements, in the same method. Most of those were relaxed by a learned potential and then loosely by DFT, which in a few left the potential's cell as it was.", "In our tests the cohesive energies of 22 transition metals missed by 0.4 eV per atom on average, and a compound carries its elements' errors in proportion.", "The states at the Fermi level are averaged over about 0.1 eV.", "The formation energy is relative to hcp Lu (ferromagnetic in r²SCAN, unlike the real metal; the moments lower that metal by about 25 meV per Lu atom), hcp Sc (ferromagnetic in r²SCAN, unlike the real metal; the moments lower that metal by about 40 meV per Sc atom) and tetragonal In.", "Our list of phases has no other structure of this formula, so none was compared."], "caution": "Some of these results are doubtful; see the notes after them.", "structure": {"cell": {"a": 5.107, "c": 6.492}, "sites": [["Lu", "2a", 0, 0, 0], ["Sc", "2c", "1/3", "2/3", 0.25], ["In", "2d", "1/3", "2/3", 0.75]], "relaxed_in": "r²SCAN", "before_relaxation": {"source": "a calculated one from the Open Quantum Materials Database", "space_group": "P6_3/mmc", "cell": {"a": 5.131, "c": 6.464}, "sites": [["Lu", "2a", 0, 0, 0], ["Sc", "2c", "1/3", "2/3", 0.25], ["In", "2d", "1/3", "2/3", 0.75]]}}, "values": {"formation_energy_eV_per_atom": -0.449, "energy_above_hull_meV_per_atom": 0, "cohesive_energy_eV_per_atom": 4.03, "band_gap_eV": 0.0, "states_at_fermi_level_per_eV_per_atom": 0.91, "unenhanced_sommerfeld_coefficient_mJ_per_K2_per_mol_of_atoms": 2.14, "density_g_per_cm3": 7.58, "volume_Å3_per_atom": 24.43, "magnetic_order": "ferromagnetic", "kind_of_order_is_decided_in_this_method": false, "net_moment_μB_per_formula_unit": 0.77, "dimensions_of_bonding": 3, "is_polar": false, "nearest_neighbours_Å": {"Sc–In": 2.95, "Lu–Lu": 3.25}, "neighbours": {"Lu": "2 Lu at 3.25 Å, 6 Sc at 3.37 Å and 6 In at 3.37 Å", "Sc": "5 In (3 at 2.95 and 2 at 3.25 Å) and 6 Lu at 3.37 Å", "In": "5 Sc (3 at 2.95 and 2 at 3.25 Å) and 6 Lu at 3.37 Å"}, "lowest_mixture_of_other_formulas": [{"formula": "Lu2In", "space_group": "P6_3/mmc", "share_of_atoms": 0.5, "formation_energy_eV_per_atom": -0.412, "structure_is_from": "the Materials Project"}, {"formula": "Sc2In", "space_group": "P6_3/mmc", "share_of_atoms": 0.5, "formation_energy_eV_per_atom": -0.477, "structure_is_from": "the Materials Project"}], "energy_above_that_mixture_meV_per_atom": -4}, "notes_on_the_results": {"notes": ["The relaxed crystal is itself among the listed phases, one from OQMD.", "The magnetic order is undecided, since the lowest states are too close to rank with confidence. DFT often gives a metal weak moments that the real one lacks, so this one's may not be real."]}, "run_times": {"relaxation_and_ground_state": ["The learned potential PET-MAD, first guess at the structure, which DFT may not use (6 atoms): 10 s on 4 vCPUs (AMD EPYC).", "r²SCAN single point, 9 runs (6 atoms): from 12 s (384 k-points, light settings) to 64 s (384 k-points, spin-polarised, light settings) on 4 vCPUs (Intel Xeon), summing to 4.8 min.", "r²SCAN single point, 4 runs (spin-polarised, light settings): from 20 s (12 atoms, 192 k-points) to 41 s (24 atoms, 96 k-points) on 16 vCPUs (Intel Xeon), summing to 1.9 min.", "r²SCAN relaxation, 4 runs (spin-polarised): from 13 s (6 atoms, 384 k-points, 4 steps) to 5.2 min (24 atoms, 288 k-points, 5 steps) on 16 vCPUs (Intel Xeon), summing to 8.6 min.", "r²SCAN single point with band energies (6 atoms, 1,152 k-points, bands at 146 k-points, spin-polarised): 15 s on 16 vCPUs (Intel Xeon).", "Together these used 3.2 vCPU-hours."]}}